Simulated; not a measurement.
{"formula": "C20H20N10NiO2S4", "space_group": "P-1", "property": "Bader charges", "method": {"name": "r²SCAN+rVV10, with Bader's analysis of the density", "program": "our DFT code", "known_error": "In our tests on over 100 crystals, our DFT code's and VASP's mean charges of an element differed by 0.01 e in the median, and by about 0.3 e at most, in perchlorates, where our DFT code's match a calculation with all the electrons."}, "notes": ["Sites are numbered by element in the order of the structure's list, and are given only where an element's atoms differ by 0.05 e or more.", "A Bader charge is not an oxidation state: in a salt it's usually smaller, and in an alloy it also counts how the atoms share the space.", "Our own script averages the atoms' charges, and gives any maximum of the density on a bond between two like atoms of a non-metal or metalloid to those atoms."], "caution": "The crystal's structure or ground state is in some doubt; see the notes after the results.", "structure": {"cell": {"a": 7.323, "b": 7.528, "c": 11.981, "alpha": 93.03, "beta": 106.89, "gamma": 112.65}, "sites": [["Ni", "1a", 0, 0, 0], ["C", "2i", 0.0312, 0.3918, 0.306], ["C", "2i", 0.0562, 0.7488, 0.6305], ["C", "2i", 0.0642, 0.6296, 0.8149], ["C", "2i", 0.0841, 0.3149, 0.4943], ["C", "2i", 0.2391, 0.9157, 0.6852], ["C", "2i", 0.2305, 0.5427, 0.3897], ["C", "2i", 0.2487, 0.7979, 0.8707], ["C", "2i", 0.2839, 0.1191, 0.2848], ["C", "2i", 0.3344, 0.9384, 0.8071], ["C", "2i", 0.4265, 0.3724, 0.1837], ["O", "2i", 0.0633, 0.239, 0.5809], ["N", "2i", 0.2508, 0.4844, 0.4992], ["N", "2i", 0.2955, 0.077, 0.3926], ["N", "2i", 0.3703, 0.6985, 0.3775], ["N", "2i", 0.4165, 0.2982, 0.2812], ["N", "2i", 0.4206, 0.4484, 0.8004], ["H", "2i", 0.0013, 0.4785, 0.1348], ["H", "2i", 0.1857, 0.9501, 0.4008], ["H", "2i", 0.3044, 0.0255, 0.6358], ["H", "2i", 0.3265, 0.8199, 0.9654], ["H", "2i", 0.3018, 0.3843, 0.721], ["H", "2i", 0.3287, 0.7218, 0.2926], ["H", "2i", 0.3746, 0.5628, 0.5772], ["H", "2i", 0.4126, 0.166, 0.4686], ["H", "2i", 0.3956, 0.3935, 0.8727], ["H", "2i", 0.4782, 0.0672, 0.8531], ["S", "2i", 0.1035, 0.9245, 0.1707], ["S", "2i", 0.266, 0.2772, 0.037]], "relaxed_in": "r²SCAN+rVV10", "starting_structure": "a measured one from the Crystallography Open Database"}, "values": {"mean_charges_e": {"Ni": 0.58, "C": 0.47, "O": -1.24, "N": -1.32, "H": 0.32, "S": -0.17}, "charges_of_unlike_sites_e": {"C1": -0.03, "C2": -0.04, "C3": 0.0, "C4": 1.49, "C5": 0.0, "C6": 1.24, "C7": -0.01, "C8": 1.05, "C9": -0.01, "C10": 1.04, "N1": -1.36, "N2": -1.32, "N3": -1.26, "N4": -1.37, "N5": -1.29, "H1": 0.08, "H2": 0.5, "H3": 0.09, "H4": 0.06, "H5": 0.5, "H6": 0.39, "H7": 0.52, "H8": 0.5, "H9": 0.46, "H10": 0.05}, "mean_basin_volumes_Å3": {"Ni": 13.2, "C": 8.6, "O": 17.1, "N": 15.1, "H": 4.4, "S": 26.9}}, "ground_state": {"method": "r²SCAN+rVV10", "program": "our DFT code", "energy_above_hull_meV_per_atom": 144, "magnetic_order": "none"}, "notes_on_the_results": {"notes": ["The remaining notes are on the crystal's structure and ground state.", "In our tests on crystals of molecules, so narrow a gap in r²SCAN+rVV10 was typically 40 to 50% narrower than HSE06's."]}, "run_times": {"this_property": ["Our DFT code, r²SCAN+rVV10 single point with Bader charges (57 atoms, 75 k-points): 49 s on 16 vCPUs (AMD EPYC)."]}}